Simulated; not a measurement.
{"material": "amorphous SiO₂/largely crystalline HfO₂ with an oxide layer of 50% Dy and 50% Ge", "family": "dipole layers between amorphous silica and largely crystalline hafnia", "design": {"dopant": "Ge", "codopant": "Dy", "share": 50}, "added_cations_1e14_per_cm2": {"Dy": 3.63, "Ge": 3.63}, "method": "Learned potentials made this structure. NEP89 quenched the two films, and PET-MAD relaxed them, and then, with every mass set to 25 u, melted the middle of the stack at 5000 K, held it at 3200 K for 4.5 ps, cooled it to 1400 K in 9 ps and then to 100 K, and relaxed it. r²SCAN in our DFT code at 500 eV (PAW, Γ point, dipole correction) then relaxed it for up to 12 steps, towards 0.12 eV/Å. Atoms tagged 0 stayed where the potentials put them, and those tagged 2 moved as one body. The undoped stacks' and crystalline oxides' values were calculated beforehand in our DFT code, with the same PAW files. A threshold shift is the vacuum step of a blank, which is the same stack with a layer of HfO₂, less this stack's. The learned potential is poor for open 4f shells, so it melted Y in place of Dy, and only the DFT relaxation tells the two apart. There Dy is trivalent, with its 4f electrons held in the core, so their levels are left out of the gap.", "check_against_measurements": "This method missed its check: for six elements, differences between mean shifts were 0.32 V off, where 0.25 was allowed and predicting no change gives 0.44. That supports a large change's direction, and not its size. The other quantities are unchecked. Measured with Dy alone, in other stacks: about −0.25 V from a 1 nm cap, of which an unknown share reached the interface (Van Elshocht et al., Journal of Vacuum Science and Technology B 27, 209, 2009). No measured shift was compared for Ge.", "limits": "There is no silicon channel, gate metal or fixed charge, and the layer was put at the interface by hand. The potentials have no explicit long-range electrostatics. PET-MAD's energies favour large dipoles more than r²SCAN's do, so it probably exaggerates differences between layers. The slab's free faces can set its gap. The melt's height is fixed by an assumed volume for each oxide, which the added thickness mostly repeats.", "note": "This is one small glass. Its step scatters from glass to glass by 0.6 to 1.2 V, depending on the layer, so only the mean of many is a prediction. A state's shares are as our DFT code divides it among the atoms, and another division would give other shares.", "caution": "Some of these results are doubtful; see the notes after them.", "zero_of_the_shifts": "The blank only adds HfO₂ to HfO₂, which should shift nothing, yet its vacuum step lies 0.26 ± 0.05 V from that of the stack with no layer, for an unknown cause. So the zero of these shifts is unsure by about that much, and those from the blank were mostly more negative than the measured ones. This layer's mean shift is negative from the blank and positive from the stack with no layer, so the calculation doesn't show which way it moves a threshold.", "threshold_shift_of_all_cells_V": {"mean": -0.188, "standard_error": 0.068, "cells": 127, "mean_from_the_stack_with_no_layer": 0.074}, "r2SCAN": {"vacuum_step_hafnia_less_silica_eV": -1.713, "slab_gap_eV": 4.26, "highest_filled_state_shares": {"Si": 0.02, "O": 0.95, "Hf": 0.01, "Dy": 0.01, "Ge": 0.01}, "lowest_empty_state_shares": {"Si": 0.0, "O": 0.41, "Hf": 0.57, "Dy": 0.01, "Ge": 0.02}, "threshold_shift_V": -0.128, "largest_force_left_eV_per_angstrom": 0.113, "dopants": {"Dy": {"effective_coordination_number": 4.91, "oxygen_bond_angstrom": 2.245, "share_of_its_oxygens_on_Si": 0.67, "share_of_its_oxygens_on_Hf": 0.61}, "Ge": {"effective_coordination_number": 4.15, "oxygen_bond_angstrom": 1.762, "share_of_its_oxygens_on_Si": 0.36, "share_of_its_oxygens_on_Hf": 0.5}}, "Si_O_Si_bridges": 39, "oxygens_on_one_Si": 18, "O_O_bonds": 0}, "structure_from_the_learned_potentials": {"cell_angstrom": [10.5, 10.5, 29.0], "elements": "Si O O O O Si Si O O O Si O Si O O Si Si O Si Si O O O O O O O Si O O Si O O O O O O O Si O Si Si O O Si O Si O O O O Si O O O O Si O O O Si O O Si O O Si O O Si Si Si O O O O Hf O O Hf Hf O O O O O Hf O O O O O Hf O O O Hf O O O O O O Hf O O Hf Hf Hf O O O O O Hf O O Hf Hf Hf O O Hf O O Hf O O O O Hf Hf O O Hf O Hf O Hf Hf O Hf Hf O O Dy O O Ge Dy Dy Ge O O O O O O Ge Ge O O O Dy O O", "tags": "1111101001001000110101010100110100111100100110101001001000011110010110111121112112111211121211222122111121221212211111122222212121221122221222221111111111111111111111", "positions_angstrom": [[0.466, 5.137, 13.566], [7.137, 6.527, 15.635], [2.441, 8.73, 14.22], [7.06, 4.576, 13.358], [2.22, 5.674, 18.166], [1.683, 9.349, 5.748], [9.175, 6.827, 9.467], [3.358, 4.165, 8.344], [4.925, 0.256, 5.506], [7.955, 7.297, 13.095], [9.61, 0.079, 5.933], [5.833, 0.377, 7.973], [3.79, 1.558, 11.19], [0.012, 7.313, 8.625], [5.95, 8.423, 5.177], [5.747, 9.278, 8.243], [8.408, 2.481, 9.814], [4.105, 2.88, 11.977], [7.364, 8.308, 6.021], [8.988, 0.714, 12.038], [2.105, 6.207, 7.592], [0.098, 0.926, 11.948], [8.967, 1.576, 5.755], [1.103, 8.936, 11.692], [4.511, 8.769, 7.297], [5.712, 8.897, 9.758], [7.072, 8.589, 7.604], [4.584, 9.181, 5.703], [8.439, 1.005, 10.535], [5.08, 0.542, 11.318], [1.116, 0.447, 8.054], [8.146, 1.56, 13.096], [8.209, 4.13, 6.445], [3.106, 8.949, 5.025], [8.387, 7.936, 10.398], [5.396, 6.302, 11.773], [7.212, 3.377, 10.343], [8.958, 9.605, 12.427], [8.014, 2.541, 6.677], [8.266, 6.064, 8.345], [8.015, 8.405, 11.912], [0.682, 6.831, 7.22], [0.907, 7.991, 6.142], [2.582, 0.654, 11.738], [5.291, 9.474, 11.186], [1.533, 2.036, 8.039], [8.901, 10.143, 16.498], [8.243, 2.182, 8.249], [1.452, 4.93, 9.815], [2.145, 10.183, 7.06], [6.48, 2.259, 6.269], [1.213, 0.001, 11.224], [10.131, 0.107, 7.49], [10.202, 5.732, 6.564], [9.607, 4.848, 14.331], [7.892, 6.78, 5.852], [8.597, 5.654, 6.795], [3.987, 2.076, 7.079], [8.492, 9.428, 5.613], [9.616, 5.768, 10.595], [9.847, 4.766, 17.148], [3.688, 6.411, 9.779], [9.879, 3.201, 10.065], [5.31, 1.259, 6.71], [0.48, 10.253, 5.054], [3.578, 1.858, 9.619], [3.064, 2.584, 8.277], [1.146, 10.46, 9.603], [2.72, 6.552, 12.238], [2.675, 5.5, 8.912], [3.99, 6.933, 11.293], [0.127, 4.507, 10.634], [2.012, 0.287, 18.195], [6.321, 3.23, 16.306], [2.026, 9.33, 22.161], [7.277, 0.173, 20.339], [5.477, 6.352, 19.864], [4.682, 4.95, 13.984], [9.024, 9.33, 22.159], [3.832, 9.547, 18.344], [1.872, 6.627, 19.847], [3.776, 9.004, 23.974], [3.727, 5.609, 20.338], [3.356, 3.805, 16.318], [0.335, 10.455, 20.304], [2.021, 1.357, 21.959], [0.8, 9.192, 17.969], [0.295, 5.498, 20.415], [5.38, 3.121, 18.756], [5.525, 4.078, 22.159], [7.69, 2.412, 19.204], [9.026, 4.082, 22.163], [7.145, 3.989, 18.046], [5.195, 0.625, 18.039], [3.774, 1.311, 23.914], [0.274, 6.563, 23.924], [3.776, 10.443, 22.443], [9.021, 4.972, 18.572], [7.275, 6.562, 23.919], [2.026, 4.082, 22.158], [0.071, 7.703, 19.124], [5.984, 5.726, 17.984], [3.87, 0.362, 20.219], [5.763, 1.421, 19.817], [0.278, 3.752, 23.973], [7.224, 5.409, 20.346], [5.525, 7.857, 23.549], [0.274, 10.445, 22.444], [6.2, 6.35, 13.857], [7.274, 3.752, 23.975], [0.139, 2.437, 19.664], [0.274, 9.005, 23.972], [9.023, 1.358, 21.963], [2.83, 2.734, 18.611], [4.734, 2.266, 16.848], [3.591, 6.528, 15.909], [4.993, 8.945, 16.559], [9.14, 1.136, 19.791], [9.054, 6.53, 19.827], [9.024, 7.858, 23.55], [9.026, 6.609, 21.965], [3.776, 6.562, 23.921], [5.524, 2.606, 23.549], [5.522, 1.357, 21.963], [0.274, 1.312, 23.916], [1.808, 1.426, 19.84], [7.273, 9.003, 23.974], [5.148, 8.09, 18.975], [5.523, 6.605, 21.966], [7.772, 7.662, 18.773], [9.025, 2.606, 23.549], [2.024, 7.859, 23.553], [7.733, 8.976, 16.225], [10.231, 9.222, 16.104], [0.275, 5.197, 22.45], [5.526, 9.328, 22.157], [3.776, 5.195, 22.448], [7.276, 1.311, 23.92], [6.506, 7.615, 17.281], [7.276, 5.194, 22.448], [2.024, 6.609, 21.968], [2.025, 2.607, 23.545], [7.276, 10.445, 22.446], [3.775, 3.753, 23.973], [8.234, 0.83, 15.661], [8.071, 3.136, 14.626], [9.4, 10.475, 18.034], [8.642, 3.848, 16.576], [1.761, 7.879, 12.886], [6.306, 10.154, 14.759], [9.259, 7.256, 15.059], [2.177, 4.039, 17.704], [2.54, 8.803, 16.821], [1.767, 4.76, 14.432], [6.55, 9.148, 12.138], [0.562, 4.337, 12.176], [3.993, 8.558, 11.488], [0.424, 6.838, 13.47], [3.652, 8.228, 15.447], [3.349, 5.055, 15.021], [5.116, 8.141, 14.25], [4.924, 1.083, 15.29], [2.437, 8.468, 19.355], [5.816, 4.069, 11.707], [0.594, 3.733, 17.09], [10.153, 6.241, 16.637]]}, "structure_after_r2SCAN": {"cell_angstrom": [10.5, 10.5, 29.0], "elements": "Si O O O O Si Si O O O Si O Si O O Si Si O Si Si O O O O O O O Si O O Si O O O O O O O Si O Si Si O O Si O Si O O O O Si O O O O Si O O O Si O O Si O O Si O O Si Si Si O O O O Hf O O Hf Hf O O O O O Hf O O O O O Hf O O O Hf O O O O O O Hf O O Hf Hf Hf O O O O O Hf O O Hf Hf Hf O O Hf O O Hf O O O O Hf Hf O O Hf O Hf O Hf Hf O Hf Hf O O Dy O O Ge Dy Dy Ge O O O O O O Ge Ge O O O Dy O O", "tags": "1111101001001000110101010100110100111100100110101001001000011110010110111121112112111211121211222122111121221212211111122222212121221122221222221111111111111111111111", "positions_angstrom": [[0.574, 5.014, 13.566], [7.284, 6.344, 15.648], [2.576, 8.607, 14.267], [7.161, 4.46, 13.351], [2.519, 5.417, 18.262], [1.683, 9.349, 5.748], [9.184, 6.809, 9.47], [3.358, 4.165, 8.344], [4.925, 0.256, 5.506], [8.042, 7.263, 13.135], [9.61, 0.079, 5.933], [5.833, 0.377, 7.973], [3.82, 1.5, 11.182], [0.012, 7.313, 8.625], [5.95, 8.423, 5.177], [5.747, 9.278, 8.243], [8.42, 2.46, 9.818], [4.119, 2.794, 12.022], [7.364, 8.308, 6.021], [9.052, 0.672, 12.042], [2.105, 6.207, 7.592], [0.161, 0.856, 11.933], [8.967, 1.576, 5.755], [1.169, 8.856, 11.732], [4.511, 8.769, 7.297], [5.729, 8.871, 9.753], [7.072, 8.589, 7.604], [4.584, 9.181, 5.703], [8.472, 0.995, 10.557], [5.124, 0.501, 11.27], [1.116, 0.447, 8.054], [8.26, 1.5, 13.148], [8.209, 4.13, 6.445], [3.106, 8.949, 5.025], [8.392, 7.901, 10.414], [5.478, 6.233, 11.76], [7.221, 3.347, 10.352], [8.997, 9.568, 12.421], [8.014, 2.541, 6.677], [8.266, 6.064, 8.345], [8.056, 8.362, 11.937], [0.682, 6.831, 7.22], [0.907, 7.991, 6.142], [2.642, 0.552, 11.72], [5.335, 9.432, 11.196], [1.533, 2.036, 8.039], [9.152, 9.914, 16.58], [8.243, 2.182, 8.249], [1.45, 4.93, 9.802], [2.145, 10.183, 7.06], [6.48, 2.259, 6.269], [1.264, -0.085, 11.216], [10.131, 0.107, 7.49], [10.202, 5.732, 6.564], [9.705, 4.76, 14.342], [7.892, 6.78, 5.852], [8.597, 5.654, 6.795], [3.987, 2.076, 7.079], [8.492, 9.428, 5.613], [9.631, 5.748, 10.596], [10.108, 4.53, 17.187], [3.704, 6.387, 9.79], [9.889, 3.184, 10.047], [5.31, 1.259, 6.71], [0.48, 10.253, 5.054], [3.57, 1.863, 9.628], [3.064, 2.584, 8.277], [1.175, 10.405, 9.591], [2.817, 6.473, 12.266], [2.675, 5.5, 8.912], [4.067, 6.872, 11.302], [0.136, 4.485, 10.621], [2.32, 0.063, 18.283], [6.54, 3.048, 16.398], [2.377, 9.128, 22.248], [7.637, -0.044, 20.437], [5.831, 6.161, 19.956], [4.796, 4.846, 13.952], [9.376, 9.128, 22.246], [4.11, 9.318, 18.386], [2.203, 6.4, 19.924], [4.128, 8.802, 24.06], [4.076, 5.422, 20.425], [3.578, 3.616, 16.283], [0.682, 10.242, 20.367], [2.373, 1.156, 22.046], [1.063, 8.99, 18.062], [0.628, 5.279, 20.5], [5.696, 2.886, 18.886], [5.876, 3.876, 22.246], [8.022, 2.154, 19.229], [9.377, 3.88, 22.249], [7.435, 3.754, 18.127], [5.478, 0.405, 18.115], [4.126, 1.109, 24.0], [0.626, 6.361, 24.011], [4.128, 10.241, 22.53], [9.325, 4.731, 18.633], [7.627, 6.36, 24.006], [2.378, 3.88, 22.244], [0.366, 7.457, 19.182], [6.268, 5.49, 18.075], [4.195, 0.15, 20.313], [6.102, 1.169, 19.885], [0.629, 3.55, 24.059], [7.561, 5.164, 20.439], [5.876, 7.656, 23.636], [0.626, 10.243, 22.53], [6.341, 6.24, 13.872], [7.625, 3.55, 24.061], [0.497, 2.225, 19.755], [0.626, 8.804, 24.059], [9.374, 1.156, 22.049], [3.159, 2.482, 18.559], [4.953, 2.078, 16.963], [3.588, 6.333, 15.888], [5.227, 8.674, 16.62], [9.483, 0.94, 19.871], [9.374, 6.283, 19.9], [9.376, 7.656, 23.637], [9.378, 6.407, 22.052], [4.128, 6.36, 24.008], [5.876, 2.404, 23.636], [5.874, 1.155, 22.05], [0.626, 1.11, 24.002], [2.163, 1.211, 19.91], [7.625, 8.801, 24.06], [5.432, 7.882, 19.054], [5.874, 6.403, 22.052], [8.012, 7.373, 18.889], [9.377, 2.405, 23.635], [2.376, 7.657, 23.64], [7.982, 8.731, 16.362], [10.462, 8.982, 16.183], [0.627, 4.995, 22.537], [5.878, 9.126, 22.244], [4.128, 4.994, 22.535], [7.627, 1.109, 24.007], [6.747, 7.384, 17.368], [7.627, 4.992, 22.534], [2.375, 6.407, 22.055], [2.377, 2.405, 23.632], [7.628, 10.243, 22.533], [4.126, 3.551, 24.06], [8.433, 0.559, 15.724], [8.171, 3.06, 14.652], [9.688, 10.279, 18.104], [8.902, 3.613, 16.621], [1.866, 7.804, 12.921], [6.506, 9.936, 14.906], [9.425, 7.06, 15.129], [2.455, 3.814, 17.71], [2.781, 8.626, 16.875], [1.87, 4.516, 14.39], [6.584, 9.085, 12.159], [0.599, 4.27, 12.146], [4.056, 8.496, 11.517], [0.562, 6.715, 13.521], [3.794, 8.034, 15.471], [3.447, 4.866, 14.974], [5.224, 7.971, 14.288], [5.123, 0.867, 15.434], [2.717, 8.246, 19.403], [5.826, 3.994, 11.742], [0.863, 3.508, 17.136], [10.383, 6.006, 16.661]]}, "notes_on_the_results": {"known_limit": "Where our DFT code holds a lanthanide's 4f shell in the core, it uses pslibrary's PAW files with an added f projector. That projector was set by agreement with VASP, so a repeat in VASP isn't wholly independent. "}, "run_times": ["melt and quench of 2 cells with the learned potential PET-MAD, 64 runs (166 atoms): 1,964 to 5,375 s each on 4 vCPUs (AMD EPYC, Intel Xeon).", "r²SCAN relaxation in our DFT code, 128 runs (166 atoms): 105 to 1,311 s each on 16 vCPUs (AMD EPYC, Intel Xeon).", "HSE06 single point in our DFT code, 4 runs (166 atoms): 472 to 553 s each on 16 vCPUs (AMD EPYC)."]}